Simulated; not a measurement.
{"formula": "Cs2InAmI6", "space_group": "Fm-3m", "property": "band gap", "method": {"name": "HSE06, without phonons or spin–orbit coupling", "program": "dft", "known_error": "In our tests HSE06 left no gap in two magnets that are measured to have one of about 1 eV or more."}, "notes": ["The calculation keeps the crystal's symmetry, so it could miss a gap that needs orbitals or charges to order, or atoms to pair.", "The remaining notes are on the crystal's structure and ground state.", "Nearly all the compounds of Am from which the hull is built are copies of like elements' compounds, so a missing competing phase is likelier than usual.", "A partly filled 5f shell has several states in r²SCAN, and a calculation can end in one that is up to 0.1 eV per atom above the lowest, with another gap and another ranking of the magnetic orders. In our tests, r²SCAN's volumes for metals with moments on americium ran from 4 to 15% too large. In our tests against measurement, r²SCAN bound trivalent americium too weakly, by about 0.8 eV for each Am atom, and tetravalent by 0.4. So it can make americium divalent where it really isn't.", "The ground state's moments on americium are the spins alone, without the orbital moments that spin–orbit coupling brings. In trivalent americium, the usual kind, the orbital moment cancels the spin, so americium may really have no moment.", "DFT can miss strong correlation in the 5f bands of americium, so the real states at the Fermi level may be quite different.", "Without a U, r²SCAN+rVV10 can turn an insulating oxide or halide with moments into a metal.", "r²SCAN+rVV10 can give a metal moments that are too large, or that the real one lacks, and can choose the wrong order."], "caution": "The crystal's structure or ground state is in some doubt; see the notes after the results.", "structure": {"cell": {"a": 12.437}, "sites": [["Cs", "8c", 0.25, 0.25, 0.25], ["In", "4a", 0, 0, 0], ["Am", "4b", 0.5, 0.5, 0.5], ["I", "24e", 0.2507, 0, 0]], "relaxed_in": "r²SCAN+rVV10", "starting_structure": "a guess, made by putting other elements into another crystal's structure, with its cell estimated from like compounds, by learned potentials and a fit to DFT's volumes"}, "values": {"band_gap_eV": 0.0}, "ground_state": {"method": "r²SCAN+rVV10", "program": "dft", "energy_above_hull_meV_per_atom": 56, "band_gap_eV": 0.0, "band_gap_with_spin_orbit_eV": 0.0, "magnetic_order": "antiferromagnetic", "kind_of_order_is_decided_in_this_method": false}, "notes_on_the_results": {"notes": ["The remaining notes are on the crystal's structure and ground state.", "The magnetic order is undecided, since the orders that were compared may have ended in different structures or states.", "In its magnetic order, a distortion strains the crystal by up to 0.2%, which is averaged out in the structure that is given.", "Spin–orbit coupling takes the ground state's density of states at the Fermi level from 0.42 to 0.54 per eV per atom."]}, "run_times": {"this_property": ["HSE06 single point with band energies, 2 runs (20 atoms, 8 k-points, bands at 5 k-points, spin-polarised): 7.6 to 31 min each on 32 vCPUs.", "PBEsol+U single point, 3 runs (20 atoms, 4 k-points, spin-polarised): 39 to 54 s each on 4 vCPUs (Intel Xeon), summing to 2.3 min.", "PBEsol+U search for the lowest filling of the orbitals (20 atoms, 4 k-points, spin-polarised, light settings): 68 s on 4 vCPUs (Intel Xeon).", "Together these used 21 vCPU-hours."]}}